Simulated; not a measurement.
{"series": "MoSiGeN₄ (N–Ge–N–Mo–N–Si–N from the bottom) on one layer, antiparallel, on a common lattice", "what_changes": "the lower layer", "about": "These values are gathered from the members' own records, and the series may have further members that aren't given here. A pair of members is compared in the methods that have both. The methods disagree on it if two put it in opposite orders, each by more than any stated margin, and it's otherwise too close to tell if one is within that margin. Signs are counted likewise. A percentage is null where the mean size is within the margin. Agreement between methods doesn't show that they're right.", "quantities": [{"quantity": "the barrier to sliding out of the lower hollow, in meV per cell"}, {"quantity": "the binding energy, in meV/Å²"}, {"quantity": "the spacing in the lower hollow, in Å", "methods_and_checks": ["Plane-wave PAW DFT in VASP, for free-standing layers with static nuclei, each in its method's own structure. Any values in HSE06 or the RPA are instead single points on the r²SCAN+rVV10 structures. Each layer's type of structure is assumed, and it may never have been made in that form. r²SCAN+rVV10's steps are 10% off measured ones in bilayers and 20% in thicker stacks, for BN and dichalcogenides. It puts MoS₂'s above those of WS₂, MoSe₂ and WSe₂, where the one study of all four puts it lowest. Barriers, binding energies and gaps weren't checked against measurements, and the one wall's width that was is 51% too large. "], "members": [{"member": "MoSiGeN₄ (N–Si–N–Mo–N–Ge–N from the bottom)", "r²SCAN+rVV10": 2.778, "LDA": 2.762}, {"member": "MoSi₂N₄", "r²SCAN+rVV10": 2.841, "LDA": 2.799}, {"member": "WSi₂N₄", "r²SCAN+rVV10": 2.841, "LDA": 2.8}], "agreement": {"margin": 0.005, "all methods": {"on_each_member's_sign": {"agree": 3, "disagree": 0}, "on_each_pair's_order": {"agree": 2, "disagree": 0, "too_close_to_tell": 1}}, "LDA against r²SCAN+rVV10": {"on_each_member's_sign": {"agree": 3, "disagree": 0}, "on_each_pair's_order": {"agree": 2, "disagree": 0, "too_close_to_tell": 1}, "mean_difference": -0.033, "mean_absolute_difference_as_percent_of_the_mean_size": 1.2, "mean_absolute_difference_in_changes_between_members_as_percent_of_their_mean_size": 41.3}}}, {"quantity": "the gap in the hollow that is lower in r²SCAN+rVV10, in eV", "methods_and_checks": ["Plane-wave PAW DFT in VASP, for free-standing layers with static nuclei, each in its method's own structure. Any values in HSE06 or the RPA are instead single points on the r²SCAN+rVV10 structures. Each layer's type of structure is assumed, and it may never have been made in that form. r²SCAN+rVV10's steps are 10% off measured ones in bilayers and 20% in thicker stacks, for BN and dichalcogenides. It puts MoS₂'s above those of WS₂, MoSe₂ and WSe₂, where the one study of all four puts it lowest. Barriers, binding energies and gaps weren't checked against measurements, and the one wall's width that was is 51% too large. "], "members": [{"member": "MoSiGeN₄ (N–Si–N–Mo–N–Ge–N from the bottom)", "r²SCAN+rVV10": 1.35, "LDA": 1.209, "HSE06": 1.772}, {"member": "MoSi₂N₄", "r²SCAN+rVV10": 1.056, "LDA": 0.891, "HSE06": 1.494}, {"member": "WSi₂N₄", "r²SCAN+rVV10": 0.805, "LDA": 0.679, "HSE06": 1.174}], "agreement": {"margin": 0.02, "all methods": {"on_each_member's_sign": {"agree": 3, "disagree": 0}, "on_each_pair's_order": {"agree": 3, "disagree": 0}}, "LDA against r²SCAN+rVV10": {"on_each_member's_sign": {"agree": 3, "disagree": 0}, "on_each_pair's_order": {"agree": 3, "disagree": 0}, "mean_difference": -0.144, "mean_absolute_difference_as_percent_of_the_mean_size": 13.5, "mean_absolute_difference_in_changes_between_members_as_percent_of_their_mean_size": 7.2}, "HSE06 against r²SCAN+rVV10": {"on_each_member's_sign": {"agree": 3, "disagree": 0}, "on_each_pair's_order": {"agree": 3, "disagree": 0}, "mean_difference": 0.41, "mean_absolute_difference_as_percent_of_the_mean_size": 38.3, "mean_absolute_difference_in_changes_between_members_as_percent_of_their_mean_size": 12.7}}}, {"quantity": "the size of the change in the potential's step between the two hollow stackings, in mV", "methods_and_checks": ["Plane-wave PAW DFT in VASP, for free-standing layers with static nuclei, each in its method's own structure. Any values in HSE06 or the RPA are instead single points on the r²SCAN+rVV10 structures. Each layer's type of structure is assumed, and it may never have been made in that form. r²SCAN+rVV10's steps are 10% off measured ones in bilayers and 20% in thicker stacks, for BN and dichalcogenides. It puts MoS₂'s above those of WS₂, MoSe₂ and WSe₂, where the one study of all four puts it lowest. Barriers, binding energies and gaps weren't checked against measurements, and the one wall's width that was is 51% too large. "], "members": [{"member": "MoSi₂N₄", "r²SCAN+rVV10": 80.8, "LDA": 99.3, "HSE06-D3(BJ)": 81.0}, {"member": "WSi₂N₄", "r²SCAN+rVV10": 81.2, "LDA": 100.5, "HSE06-D3(BJ)": 81.3}], "agreement": {"margin": 1.0, "all methods": {"on_each_member's_sign": {"agree": 2, "disagree": 0}, "on_each_pair's_order": {"agree": 0, "disagree": 0, "too_close_to_tell": 1}}, "LDA against r²SCAN+rVV10": {"on_each_member's_sign": {"agree": 2, "disagree": 0}, "on_each_pair's_order": {"agree": 0, "disagree": 0, "too_close_to_tell": 1}, "mean_difference": 18.9, "mean_absolute_difference_as_percent_of_the_mean_size": 23.3, "mean_absolute_difference_in_changes_between_members_as_percent_of_their_mean_size": null}, "HSE06-D3(BJ) against r²SCAN+rVV10": {"on_each_member's_sign": {"agree": 2, "disagree": 0}, "on_each_pair's_order": {"agree": 0, "disagree": 0, "too_close_to_tell": 1}, "mean_difference": 0.15, "mean_absolute_difference_as_percent_of_the_mean_size": 0.2, "mean_absolute_difference_in_changes_between_members_as_percent_of_their_mean_size": null}}}]}